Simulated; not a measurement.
{"formula": "TiIrPd", "space_group": "Cmcm", "property": "optical response and colour of a metal", "method": {"name": "r²SCAN", "program": "dft", "known_error": "In our tests on 21 metals, its reflectance near 633 nm missed the measured one by 4 percentage points in the median, but by 19 to 28 in copper, TiN and AuAl₂, and in an earlier test by 38 in VN."}, "notes": ["The spectrum is that of independent particles, without local fields or spin–orbit coupling. The free electrons' damping isn't calculated, but taken as 0.1 eV. The transitions between bands are smeared by 0.1 eV, and their lifetimes, which would smooth peaks and dips, are left out.", "A reflectance is a flat surface's at normal incidence, and the colour is that of its mirror reflection in daylight. They and ε are means over polarisations. The film is free-standing and has that mean ε, and the sunlight is AM1.5G. The sphere is far smaller than the wavelength, and a value for a range is a mean over photon energy.", "The lowest plasmon is taken as the first energy at which ε₁ rises through zero with an ε₂ under 2, or under 5 if that zero is sharp. The strongest peak of energy loss can lie far higher. Over 8 eV ε₁ often grazes zero, so the plasmon can be many eV wide, and another zero could have counted. Its energy hasn't been tested against measurement."], "values": {"unscreened_plasma_energy_of_free_electrons_eV": 4.22, "least_unscreened_plasma_energy_over_polarisations_eV": 4.11, "polarisation_of_plasmon_and_onset": "none, as they are those of the mean ε", "lowest_plasmon_eV": 23.3, "interband_onset_eV": null, "reflectance_percent": {"450 nm": 63, "550 nm": 59, "633 nm": 57, "650 nm": 57}, "permittivity_at_633_nm": {"ε1": 13, "ε2": 33}, "interband_ε2": {"0.5 eV": 38, "0.75 eV": 41, "1 eV": 45, "1.25 eV": 34, "1.5 eV": 28, "2 eV": 33, "3 eV": 29, "5 eV": 8.7}, "colour_CIELAB": {"L*": 81, "a*": -1, "b*": -3, "C*": 3}, "sunlight_absorbed_by_an_opaque_piece_percent": 40, "daylight_through_a_10_nm_film_percent": 11, "width_of_hyperbolic_range_eV": 0.0, "absorption_of_a_small_sphere_in_water_um2_per_um3": {"400 to 700 nm": 7.4, "700 to 1350 nm": 3.7}, "mean_interband_ε2_from_800_to_2500_nm": 38}, "structure": {"cell": {"a": 3.642, "b": 12.297, "c": 3.94}, "sites": [["Ti", "4c", 0, 0.0898, 0.25], ["Ir", "4c", 0, 0.4196, 0.25], ["Pd", "4c", 0, 0.7452, 0.25]], "relaxed_in": "r²SCAN", "starting_structure": "a calculated one from the Alexandria database"}, "ground_state": {"method": "r²SCAN", "program": "dft", "energy_above_hull_meV_per_atom": 104, "magnetic_order": "none"}, "notes_on_the_results": {"notes": ["The free electrons' plasma energy is 4.22 eV (4.1 along a, 4.1 along b and 4.4 along c). The mean ε₁ first rises through zero at 0.63 eV, but with an ε₂ of 43 that is too damped to count as a plasmon. The lowest zero that is sharp, or has little loss, is the plasmon at 23.30 eV.", "Up to 8 eV, the mean ε₂ of the transitions between bands has local peaks of 47 at 0.9 eV and 36 at 2.5 eV. It is already over 1 at 0.3 eV, the lowest energy that is looked at, so no onset is given. A clear window, in which it stays under 1 just above the plasmon, is looked for only where the plasmon lies under 5 eV.", "At 633 nm, by axis, ε is 16 + 24i along a, 4.7 + 30i along b and 19 + 45i along c. Depending on the polarisation, it reflects 52% along a, 58% along b and 62% along c, a contrast of 10 points.", "The absorption of a small sphere of it in water has no strong, clear peak between 0.5 and 5 eV, but rises to 56 μm² per μm³ by 5 eV. The sphere's plasmon needs ε₁ near −3.5 and a small ε₂.", "From 1.12 eV to 1.49 eV, ε₁ is negative for one polarisation and positive for another, and that is the widest of several such stretches. But to count as hyperbolic it has to be larger in size than ε₂ in both, and no such range is 0.05 eV wide. Within that stretch it comes nearest at 1.40 eV, where ε is −1.9 + 31i along a, 6.6 + 34i along b and 20 + 28i along c."]}, "run_times": {"this_property": ["r²SCAN single point with independent-particle optics (6 atoms, 672 k-points, 336-point k-mesh for the optics, 107 bands, k·p interpolation between the k-points): 47 s on 4 vCPUs (AMD EPYC)."]}}